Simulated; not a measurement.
{"subject": "Diffusion of one Cl adatom on bare rutile TiO₂(110)", "series": ["Adatoms on bare rutile TiO₂(110), in which the adatom changes", "Cl adatoms on bare faces of compounds and semiconductors, in which the substrate changes"], "substrate": "The cell has Ti₃₆H₁₂O₇₈ and one adatom, in 10.97 × 10.97 Å at 72°, and is 25.6 Å high. The slab was cut from the bulk crystal, with 3 trilayers, of which the lowest is held. Its back has split water, which stands in for the crystal below. Its lattice constants are r²SCAN+rVV10's. Binding on this face swings with the number of layers. On the bare slab, split water is bound about 0.1 eV (8%) more strongly than the mean for six and seven layers, and NH₃ within 2% of it. The slab's highest filled level lies in its lower half, about 0.3 eV inside the upper half's gap. The clean slab was relaxed in each semilocal method, also from one random shake, which found nothing lower by over 0.02 eV.", "method": {"r²SCAN+rVV10": "Plane-wave PAW in the DFT code, with a cutoff of 570 eV (the middle of a smooth one), 2 × 2 k-points centred on Γ, Gaussian smearing of 0.01 eV extrapolated to zero, and a dipole correction. Spin is collinear, with a free moment. Each site and saddle is converged to 0.03 eV/Å on DFT's own forces, and each saddle's DFT curvature along its path is negative or nearly zero, unless a doubt says otherwise. Forces had an SCF tolerance of 1e-6 eV an atom, which is looser than the default. Each energy had the default, and the program's search for lower electronic states.", "rev-vdW-DF2": "Converged in the same way in the same cell, with a cutoff of 510 eV. Its points began at r²SCAN+rVV10's, and it had no search of its own for other sites or paths.", "PBEsol": "Converged in the same way in the same cell, with a cutoff of 510 eV. Its points began at r²SCAN+rVV10's, and it had no search of its own for other sites or paths.", "HSE06+D3(BJ)": "Single points on r²SCAN+rVV10's structures, at 510 eV, with the search for lower electronic states. D3 has its published weights, under which its coefficients can jump along a path, so the barriers are HSE06's without it. Only each route's highest saddle was repeated.", "search": "The learned potential PET-MAD-S v1.6.0, corrected to this case's 330 r²SCAN+rVV10 points, proposed the structures. From 16 unlike places it found 7 sites and traced 13 paths between sites. Exchange with the surface's atoms isn't covered. Every energy here is DFT's, but which sites a saddle joins, and the stability of each point in other directions, rest on that corrected potential. One more round let routes stop at minima beneath the surface that lie above the lowest site, and gave no clearly lower route on the corrected potential.", "left_out": "The energies have no zero-point or thermal part, and no spin–orbit coupling. The cell is neutral, and the surface has no defects but those named."}, "known_errors": ["Against 87 measured barriers on flat faces, mostly of metals, r²SCAN+rVV10's median error is 26% (0.08 eV), more often too high than too low, which misses our mark of 20%. Between cases that share an adatom or a substrate and differ by over 0.1 eV, it has the right order in 169 of 186 pairs, with a mean error of 47% of the mean difference. The measurements have errors too, and those of different laboratories sometimes differ severalfold. Only 9 of them aren't on metals (Ge(001), Si(001), TiO2(110), graphene), and there the median error is 31% (0.09 eV), or 26% in PBEsol.", "Against 26 measured adsorption energies of metal atoms, nearly all on metals, r²SCAN+rVV10's median error is 26% (0.53 eV; always guessing the measured median gives 15%), and it binds too strongly in 21. That misses our mark of 10%.", "A harder search from other starts, begun on another potential, was made for 19 random cases of this sort (4 slower ones, on the less symmetric faces above all, had not ended, and may do worse). It changed 1 of 18 barriers by over 0.03 eV (+0.12 eV), and 3 more had a value in only one of the searches. Rearranged structures are only met by chance, and it met one over 0.1 eV below the usual search's lowest in 4 of those cases. In one its lowest site was 0.1 eV (3%) lower.", "Thicker or wider slabs of this sort weren't tried with an adatom."], "meanings": "An adsorption energy is from the clean slab and the free atom, and is negative where the atom binds. A barrier for hopping is the highest saddle on the lowest route that was found from the adatom's lowest site to a copy of it, less that site's energy. A structure counts as rearranged, and not as a site, if an atom of the slab has left its place, or if the adatom lies over 2 Å below where it would touch the slab from above (by covalent radii).", "doubts": ["Some of these results are doubtful; see the notes after them."], "energies_eV": {"barrier for hopping, in the easiest direction": {"r²SCAN+rVV10": 0.185, "rev-vdW-DF2": 0.408, "PBEsol": 0.369}, "barrier for hopping, in any other direction": {"r²SCAN+rVV10": 0.905, "rev-vdW-DF2": 0.923, "PBEsol": 0.738}, "adsorption energy": {"r²SCAN+rVV10": -0.89, "rev-vdW-DF2": -1.112, "PBEsol": -1.088}}, "not_found": ["HSE06 has no barrier for hopping in the easiest direction, as it puts the saddle's structure 0.376 eV below the site's.", "The barrier for hopping in any other direction isn't given in HSE06, as it puts another saddle's structure well below the site's.", "The adsorption energy isn't given in HSE06+D3(BJ), as it puts a saddle's structure at least 0.38 eV below the site's."], "agreement_between_methods": ["The barrier for hopping spans 0.223 eV among these 3 methods, or 70% of their mean size.", "The adsorption energy spans 0.222 eV among these 3 methods, or 22% of their mean size.", "They agree on the sign of each energy that more than one of them gives."], "rates_per_second": {"about": "At 25, 100, 250 and 400 °C, for crossing one copy of that saddle from the site that its barrier counts from, by transition-state theory with no tunnelling or recrossing. Every method takes r²SCAN+rVV10's prefactors, which treat the adatom alone, on a held slab, as a quantum harmonic oscillator. The prefactors haven't been checked against measurements, and an error of 0.1 eV in a barrier changes a rate 49-fold at 25 °C and 5.6-fold at 400 °C.", "hopping, in the easiest direction": {"prefactor": "4.4e12, 4.3e12, 4.2e12, 4.2e12 (from vibrations of 3.0, 3.2 and 9.9 THz at the site, and 3.9 and 6.0 THz across the saddle)", "r²SCAN+rVV10": "3.3e9, 1.4e10, 7.0e10, 1.7e11", "rev-vdW-DF2": "5.6e5, 1.3e7, 4.9e8, 3.7e9", "PBEsol": "2.6e6, 4.5e7, 1.2e9, 7.2e9", "fastest_over_slowest": "5.9e3, 1.0e3, 1.4e2, 47"}, "hopping, in any other direction": {"prefactor": "2.4e12, 2.4e12, 2.5e12, 2.5e12 (from vibrations of 3.0, 3.2 and 9.9 THz at the site, and 2.8 and 13.3 THz across the saddle)", "r²SCAN+rVV10": "1.2e-3, 1.5e0, 4.8e3, 4.2e5", "rev-vdW-DF2": "6.0e-4, 8.3e-1, 3.2e3, 3.1e5", "PBEsol": "8.0e-1, 2.6e2, 1.9e5, 7.5e6", "fastest_over_slowest": "1.3e3, 3.2e2, 61, 24"}}, "routes_in_r²SCAN+rVV10": {"barrier for hopping, in the easiest direction": "The route runs along the [001] rows. On the corrected potential the route has 3 moves, of 1.1, 2.9 and 1.1 Å, and advances by (2.4, 1.7) Å.", "barrier for hopping, in any other direction": "The route runs across the [001] rows. On the corrected potential the route has 5 moves, of 1.1, 1.2, 2.0, 1.2 and 1.1 Å, and advances by (3.8, -5.2) Å."}, "sites_and_saddles_in_r²SCAN+rVV10": {"lowest site": {"nearest_neighbours_A": "1 Ti at 2.21", "height_over_the_clean_slab's_outermost_atom_A": 1.27, "most_displaced_atom_of_the_slab": "Ti, by 0.49 Å", "adatom's_Bader_charge_e": -0.5, "adatom's_Hirshfeld_moment_muB": 0.01, "cell's_moment_muB": 0.5, "atoms_around_the_adatom_A": "Cl 0.00 0.00 0.00; Ti 0.00 0.00 -2.21; O 0.48 1.89 -2.43; O -1.94 0.11 -2.43; O 1.94 -0.10 -2.44; O -0.49 -1.88 -2.44; O 1.90 -2.60 -1.27; O -1.91 2.61 -1.27; Ti -2.37 -1.73 -2.73; Ti 2.37 1.74 -2.73"}, "saddle of the hop in the easiest direction": {"energy_over_the_lowest_site_eV": 0.185, "nearest_neighbours_A": "1 O at 2.35, 1 Ti at 2.82, 1 Ti at 2.84", "height_over_the_clean_slab's_outermost_atom_A": 0.95, "most_displaced_atom_of_the_slab": "O, by 0.22 Å", "adatom's_Bader_charge_e": -0.29, "adatom's_Hirshfeld_moment_muB": 0.55, "cell's_moment_muB": 1.0, "highest_filled_and_lowest_empty_level_at_the_sampled_k_points_from_the_vacuum_eV": {"r²SCAN+rVV10": [-7.68, -6.53], "HSE06+D3(BJ)": [-8.38, -6.09]}, "adatom's_rough_share_of_the_motion_along_the_path": 0.93, "atoms_around_the_adatom_A": "Cl 0.00 0.00 0.00; O -0.50 0.66 -2.20; Ti 1.49 0.47 -2.35; Ti -0.92 -1.29 -2.35; O 1.00 -1.39 -2.28; O -0.49 3.13 -0.96; O -2.86 1.39 -0.96; Ti -1.71 2.31 -2.03; O 1.91 2.36 -2.06; O -2.85 -1.13 -2.06; O 3.37 0.40 -2.09; O -1.42 -3.11 -2.08; O 3.33 -2.08 -0.97; O 0.96 -3.82 -0.97"}, "saddle of the hop in another direction": {"energy_over_the_lowest_site_eV": 0.905, "nearest_neighbours_A": "1 O at 1.66", "height_over_the_clean_slab's_outermost_atom_A": 1.67, "most_displaced_atom_of_the_slab": "Ti, by 0.23 Å", "adatom's_Bader_charge_e": 0.26, "adatom's_Hirshfeld_moment_muB": 0.0, "cell's_moment_muB": 0.5, "adatom's_rough_share_of_the_motion_along_the_path": 0.99, "atoms_around_the_adatom_A": "Cl 0.00 0.00 0.00; O 0.00 0.00 -1.66; Ti -1.31 -0.96 -2.89; Ti 1.31 0.96 -2.89; O -2.38 -1.74 -1.69; O 2.38 1.74 -1.69; O 2.38 -0.75 -2.79; O -0.01 -2.50 -2.79; O -2.38 0.75 -2.79; O 0.01 2.50 -2.79; O 0.00 -0.01 -4.19"}, "other site 1": {"energy_over_the_lowest_site_eV": 0.086, "nearest_neighbours_A": "1 O at 2.44, 1 Ti at 2.48", "height_over_the_clean_slab's_outermost_atom_A": 1.0, "most_displaced_atom_of_the_slab": "O, by 0.16 Å", "adatom's_Bader_charge_e": -0.26, "adatom's_Hirshfeld_moment_muB": 0.55, "cell's_moment_muB": 1.0, "highest_filled_and_lowest_empty_level_at_the_sampled_k_points_from_the_vacuum_eV": {"r²SCAN+rVV10": [-7.63, -6.93]}, "atoms_around_the_adatom_A": "Cl 0.00 0.00 0.00; O 0.18 1.18 -2.13; Ti -0.30 -0.79 -2.33; O 1.66 -0.83 -2.27; O -2.22 1.92 -1.02; O -2.22 -0.60 -2.17; Ti 2.14 1.00 -2.45; O -0.78 -2.59 -2.13; Ti -1.05 2.83 -2.07; O 1.61 -3.29 -1.02; O 0.16 3.66 -1.00; Ti -3.40 1.04 -2.08"}}, "clean_surface": {"band_edges_on_a_Γ_centred_2x2_mesh_from_the_vacuum_eV": {"r²SCAN+rVV10": [-7.53, -5.3], "HSE06+D3(BJ)": [-8.27, -4.88]}, "the_same_at_the_k_points_of_the_adatom's_runs,_which_can_miss_the_edges": {"r²SCAN+rVV10": [-7.53, -5.3], "HSE06+D3(BJ)": [-8.27, -4.88]}}, "free_atom": {"moment_muB": {"r²SCAN+rVV10": 1.0, "rev-vdW-DF2": 1.0, "PBEsol": 1.0, "HSE06+D3(BJ)": 1.0}}, "notes_on_the_results": {"doubts": ["The search in r²SCAN+rVV10 ended with a site or path that DFT hadn't converged and that might change a barrier.", "In r²SCAN+rVV10 the routes are those of an earlier round of the search. The last round's corrected potential lost one of them, or put its site or top at a point that DFT hadn't converged, within 0.1 eV.", "In r²SCAN+rVV10 the lowest site and saddle of the hop in another direction have partly filled or nearly touching levels, so the energy and moment there may depend on the cell and the k-mesh, and no polaron was sought.", "For the lowest site and saddle of the hop in another direction, the program warned in HSE06+D3(BJ) of excitonic instability.", "For the lowest site, the program warned in HSE06+D3(BJ) of small band overlap.", "For the lowest site, the program warned in HSE06+D3(BJ) that the state's uneven filling of the k-points may be an artefact of exact exchange.", "In HSE06+D3(BJ) the lowest site and saddle of the hop in another direction have partly filled or nearly touching levels, so the energy and moment there may depend on the cell and the k-mesh, and no polaron was sought."]}, "run_times": ["r²SCAN+rVV10 relaxation of a clean slab (126 atoms): 224 s on 16 vCPUs (AMD EPYC).", "search for sites and paths on the learned potential PET-MAD-S v1.6.0 (127 atoms): 881 s on 16 vCPUs (AMD EPYC).", "r²SCAN+rVV10 single points that steer the search in the DFT code, 20 runs (127 atoms): 158 to 1,427 s each on 16 vCPUs (AMD EPYC, AMD EPYC 9755, Intel Xeon, Intel Xeon 6975P-C, Intel Xeon Platinum 8259CL).", "search for sites and paths on the learned potential PET-MAD-S v1.6.0, corrected to the DFT points so far, 13 runs (127 atoms): 1,289 to 7,358 s each on 16 vCPUs (AMD EPYC, Intel Xeon).", "r²SCAN+rVV10 points that settle a minimum, and its search for lower states, in the DFT code, 3 runs (127 atoms): 1,331 to 3,183 s each on 16 vCPUs (AMD EPYC, Intel Xeon).", "r²SCAN+rVV10 points that settle a saddle, and its search for lower states, in the DFT code, 9 runs (127 atoms): 434 to 7,026 s each on 16 vCPUs (AMD EPYC, Intel Xeon).", "r²SCAN+rVV10 single points that steer the search in the DFT code, 4 runs (127 atoms): 11 to 15 s each on one H100.", "r²SCAN+rVV10 points that settle a minimum, and its search for lower states, in the DFT code, 3 runs (127 atoms): 93 to 158 s each on one H100.", "r²SCAN+rVV10 points that settle a saddle, and its search for lower states, in the DFT code, 24 runs (127 atoms): 58 to 355 s each on one H100.", "r²SCAN+rVV10 single point of a clean slab, with the search for lower states, in the DFT code (126 atoms): 165 s on 16 vCPUs (AMD EPYC).", "r²SCAN+rVV10 states of a free atom in the DFT code (1 atoms): 914 s on 8 vCPUs (Intel Xeon).", "r²SCAN+rVV10 single point of a clean slab, for its band edges, in the DFT code (126 atoms): 7 s on one H200.", "r²SCAN+rVV10 single points for the adatom's vibrations in the DFT code, 3 runs (127 atoms): 28 to 33 s each on one H100.", "rev-vdW-DF2 relaxation of a clean slab, 2 runs (126 atoms): 96 to 122 s each on 16 vCPUs (AMD EPYC).", "rev-vdW-DF2 single point of a clean slab, with the search for lower states, in the DFT code (126 atoms): 96 s on 16 vCPUs (AMD EPYC).", "rev-vdW-DF2 states of a free atom in the DFT code (1 atoms): 149 s on 8 vCPUs (AMD EPYC).", "rev-vdW-DF2 points that settle a minimum, and its search for lower states, in the DFT code, 2 runs (127 atoms): 43 to 191 s each on one H100.", "rev-vdW-DF2 points that settle a saddle, and its search for lower states, in the DFT code, 2 runs (127 atoms): 55 to 108 s each on one H100.", "PBEsol relaxation of a clean slab, 2 runs (126 atoms): 41 to 105 s each on 16 vCPUs (AMD EPYC).", "PBEsol single point of a clean slab, with the search for lower states, in the DFT code (126 atoms): 71 s on 16 vCPUs (AMD EPYC).", "PBEsol states of a free atom in the DFT code (1 atoms): 95 s on 8 vCPUs (Intel Xeon).", "PBEsol points that settle a minimum, and its search for lower states, in the DFT code, 2 runs (127 atoms): 35 to 136 s each on one H100.", "PBEsol points that settle a saddle, and its search for lower states, in the DFT code, 2 runs (127 atoms): 77 to 121 s each on one H100.", "HSE06+D3(BJ) single point of a clean slab, with the search for lower states, in the DFT code (126 atoms): 57 s on one H200.", "HSE06+D3(BJ) states of a free atom in the DFT code (1 atoms): 145 s on 8 vCPUs (Intel Xeon).", "HSE06+D3(BJ) single point of a clean slab, for its band edges, in the DFT code (126 atoms): 9 s on one H200.", "HSE06+D3(BJ) single points, with the search for lower states, in the DFT code (127 atoms): 368 s on one H100."]}